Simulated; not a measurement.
{"formula": "CaTiV(PO4)3", "space_group": "Cc", "property": "band gap and magnetic moments under pressure", "method": {"name": "r²SCAN+U (U = 1.4 eV on Ti and 1 eV on V), from cells of slightly less and more volume with the shape and atoms relaxed, at 0 K", "program": "dft", "known_error": "In our tests of r²SCAN on nine mostly stiff crystals without moments, the gap's dE/d ln V was on average 1.0 eV from the measured one and its dE/dP 7 meV per GPa, though a soft crystal's error per GPa can be many times that, and those tests say nothing of a magnet's slopes."}, "notes": ["The remaining notes are on the crystal's structure and ground state.", "The crystal's structure is within 0.1 Å of space group R3c.", "In our tests on oxides, the gap in r²SCAN with a U missed measured ones by 0.5 eV on average, and was about as often too wide as too narrow.", "r²SCAN+U can choose the wrong magnetic order, or give one to a crystal that really has none.", "With a U, an order of the d orbitals can distort a crystal far more than it really does."], "caution": "The crystal's structure or ground state is in some doubt; see the notes after the results.", "structure": {"cell": {"a": 14.826, "b": 8.589, "c": 8.78, "beta": 124.33}, "sites": [["Ca", "4a", 0, 0.2497, 0], ["Ti", "4a", 0.1497, 0.2501, 0.4466], ["V", "4a", 0.3581, 0.2494, 0.071], ["P", "4a", 0.1091, 0.1032, 0.7571], ["P", "4a", 0.2524, 0.4599, 0.2569], ["P", "4a", 0.3997, 0.1068, 0.7604], ["O", "4a", 0.0138, 0.1747, 0.755], ["O", "4a", 0.1008, 0.0763, 0.256], ["O", "4a", 0.1031, 0.1449, 0.5799], ["O", "4a", 0.166, 0.3583, 0.2564], ["O", "4a", 0.1869, 0.4379, 0.581], ["O", "4a", 0.2135, 0.159, 0.9293], ["O", "4a", 0.2923, 0.1668, 0.5848], ["O", "4a", 0.3185, 0.4448, 0.9296], ["O", "4a", 0.3316, 0.3513, 0.2485], ["O", "4a", 0.4077, 0.1463, 0.9353], ["O", "4a", 0.4102, 0.0695, 0.2564], ["O", "4a", 0.4921, 0.1859, 0.7567]], "relaxed_in": "r²SCAN+U (U = 1.4 eV on Ti and 1 eV on V)", "starting_structure": "a calculated one from the Materials Project"}, "values": {"gap_slope_with_pressure_meV_per_GPa": -10.9, "gap_slope_with_log_volume_eV": 1.48, "least_direct_gap_slope_with_log_volume_eV": 1.24, "log_moment_slope_with_log_volume": 0.08, "hydrostatic_bulk_modulus_GPa": 136}, "ground_state": {"method": "r²SCAN+U", "program": "dft", "energy_above_hull_meV_per_atom": 0, "band_gap_eV": 1.35, "magnetic_order": "ferromagnetic", "kind_of_order_is_decided_in_this_method": false}, "notes_on_the_results": {"notes": ["With 2% less and more volume (steps of 0.02 in ln V), and the shape and atoms relaxed, in the same magnetic order, the pressure changes by +2.84 and −2.61 GPa, which is a bulk modulus of 136 GPa. Each 1% of volume changes a by 0.32%, b by 0.32% and c by 0.34%, and the angles too.", "The r²SCAN+U gap changes by −29 meV when squeezed and by +30 meV when stretched, so dE/d ln V is 1.48 eV and dE/dP is −10.9 meV per GPa.", "The least direct gap changes by −24 meV when squeezed and by +26 meV when stretched, so its dE/d ln V is 1.24 eV and its dE/dP is −9.1 meV per GPa.", "The integral of the spin density's size, which is 0.12 μB per atom, changes by −0.15% when squeezed and by +0.17% when stretched, so d ln m/d ln V is 0.08. The net moment doesn't change.", "The remaining notes are on the crystal's structure and ground state.", "The crystal's relaxation began in space group R3c with 36 atoms in the primitive cell, and didn't keep that symmetry.", "The magnetic order is undecided, since the lowest states are too close to rank with confidence.", "The gap depends on the order: in r²SCAN+U and on the same k-points, another state, with opposed spins and no net moment, has a gap that is 0.05 eV wider."]}, "run_times": {"this_property": ["r²SCAN+U relaxation in a fixed cell, 7 runs (36 atoms, 96 k-points, spin-polarised): from 97 s (1 step) to 8.4 min (6 steps) on 16 vCPUs (AMD EPYC), summing to 33 min.", "r²SCAN+U single point with band energies, 3 runs (36 atoms, 96 k-points, spin-polarised): from 79 s (bands at 34 k-points) to 86 s (bands at 35 k-points) on 16 vCPUs (AMD EPYC), summing to 4.2 min.", "Together these used 9.8 vCPU-hours."]}}